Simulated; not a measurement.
{"film": "amorphous SiOₓ with x = 1.75", "guest": "Ca", "method": "Plane-wave PAW DFT in our DFT code, at Γ, in fixed periodic cells with one added atom of the guest. Many starts were proposed by a learned potential, and r²SCAN found every structure here, with a cutoff of 330 eV, coarse grids and a held total spin. Energies are single points at those structures, with a free spin and the program's search for lower electronic states, in r²SCAN, r²SCAN+rVV10 and PBEsol at 570 eV, and in HSE06 and DD-PBE0 at 510 eV. (The cutoffs are smooth, and the program's warnings quote their upper ends, 10% higher.) Another method may prefer another site, spin or path than r²SCAN's. DD-PBE0 is PBE0 with 1/ε∞ of exact exchange, here 0.43. A full shell with a wide gap was tested for a magnetic state only in r²SCAN. There is no spin–orbit coupling, and no thermal or zero-point term. A cell's highest filled and lowest empty Kohn–Sham levels are given where they lie at the guest, shifted for its images, which can put them outside the gap.", "cells": "The film is modelled by 5 periodic cells, with no surface, which were chosen from 12 for a low energy and a wide gap. Each was built from chosen groups, with no dangling bond, by Wooten, Winer and Weaire's bond switching on our own rough springs, at a chosen 2.2 g/cm³, so its chemistry is assumed, and a deposited film has more defects. The learned potential PET-MAD-S 1.6 then relaxed each, with or without a brief anneal, and kept whichever of 30 or more local disturbances lowered it, and r²SCAN+rVV10 relaxed it to zero stress. This record uses 2 of them.", "check_against_measurements": "We found no measured energy of solution or charge level to check these against. Ten ions' bonds in silica, two silicate glasses and As₂Se₃ were a mean of 3.7% from those in X-ray absorption, and mostly too long, which missed our mark of 3%. The measured ions have compensating charges nearby, which these lack, and six are in a glass of another composition.", "known_errors": "Cells scatter by a median 0.14 eV, and in 10 trials another seed's first search moved the stablest energy by a mean of 0.15 eV (each about 6% of a typical one), and at worst by 0.65 eV. In cells four times as large, 9 energies at charge +1 moved by a mean of 0.02 eV (about 1%), 16 at +2 by 0.10 eV (2%), and 10 at higher charges by 0.25 eV (5%), and at worst by 0.53 eV. About a tenth of charged sites have a potential that is centred away from the guest, and can be further off. VASP's r²SCAN, at the same structures, differed from 21 energies of solution by a mean of 0.04 eV (1.5%). A search twice as hard found a site over 0.1 eV lower for 16 of 81 charges, and ended that much higher for 3. Real films have rarer and deeper sites, and other defects, than a few small cells do, and their density may differ.", "film_alone": {"atoms_in_a_cell": {"Si": 40, "O": 70}, "density_g_per_cm3": 2.28, "r²SCAN_permittivity_at_Γ_as_a_median_of_three_cells": {"static": 4.16, "optical": 2.35}, "gap_at_Γ_eV": {"r²SCAN": 4.88, "r²SCAN+rVV10": 4.83, "PBEsol": 4.38, "HSE06": 5.78, "DD-PBE0": 8.06}}, "definitions": "An energy of solution is that of moving one atom from its own crystal (fcc Ca, relaxed in each semilocal method on a dense mesh), or from the vacuum, to the lowest site found in a cell. Any electrons go to or from the middle of that method's gap. A real contact sets another Fermi level, and each eV higher adds the charge × 1 eV, so a negative energy needn't mean that the metal dissolves. A charge is the whole cell's, and needn't be the guest's oxidation state. Its images are corrected by Kumagai and Oba's scheme. Charges from 0 to +2 were tried. A learned potential relaxed over 100 starts in a cell, in its voids and its bonds, and at each charge r²SCAN relaxed the lowest few and some others. The guest replaces no atom, so a slow reaction with the film could end lower. A charge has values only if r²SCAN leaves no loose electron, hole or spin in the film in at least half of the cells, though the film's own bonds may take up or give a pair of electrons. A level under 0 or over the gap lies in a band. Two of the film's atoms count as bonded up to 0.33 Å over their covalent radii's sum, unless both are Si, Ge, B or P and they share two or more N, O or C neighbours. A bond is listed as broken or made only if their distance also changes by over 0.5 Å, and a metal's contacts with metals, Si or Ge aren't listed.", "stablest_charge_at_mid-gap": {"r²SCAN": "0", "r²SCAN+rVV10": "0", "PBEsol": "0", "HSE06": "+2", "DD-PBE0": "+2"}, "its_mean_energy_of_solution_eV": {"from_its_crystal": {"r²SCAN": -0.71, "r²SCAN+rVV10": -0.89, "PBEsol": -0.69}, "from_the_free_atom": {"r²SCAN": -2.81, "r²SCAN+rVV10": -3.12, "PBEsol": -2.8, "HSE06": -2.29, "DD-PBE0": -2.57}}, "mean_charge_levels_over_the_valence_edge_eV": {"r²SCAN": {"+2/0": 2.35}, "r²SCAN+rVV10": {"+2/0": 2.34}, "PBEsol": {"+2/0": 2.08}, "HSE06": {"+2/0": 2.93}, "DD-PBE0": {"+2/0": 4.29}}, "methods_agree_on": {"the_stablest_charge": false, "the_sign_from_its_crystal": true, "the_sign_from_the_free_atom": true}, "by_charge": {"0": {"mean_from_its_crystal_eV": {"r²SCAN": -0.71, "r²SCAN+rVV10": -0.89, "PBEsol": -0.69}, "mean_from_the_free_atom_eV": {"r²SCAN": -2.81, "r²SCAN+rVV10": -3.12, "PBEsol": -2.8, "HSE06": -2.2, "DD-PBE0": -2.05}, "r²SCAN_lowest_sites": {"cell 1": {"from_its_crystal_eV": -0.91, "film's_bonds_changed": {"broken": {"Si–O": 1}}, "neighbours_Å": "O 2.09, O 2.41, O 2.46, O 2.48, O 2.52, O 2.64, O 2.65", "cell's_moment_μB": 0, "highest_filled_level": {"over_the_film's_valence_edge_eV": 1.42, "share_on_the_guest": 0.01}, "atoms_within_3.6_Å_of_the_guest_xyz": "O -0.96 0.67 1.72; O 2.33 0.16 0.61; O 0.86 -1.69 1.55; O 1.57 -1.75 -0.80; O 0.31 2.50 -0.10; O -2.02 1.54 -0.71; O -2.05 -1.65 -0.29; Si 2.43 -1.61 0.75; Si -1.20 2.94 -0.57; Si 0.71 -3.03 -1.31; Si -1.02 0.44 3.28; O 1.82 1.18 -2.74; Si -1.42 -3.21 -0.34"}, "cell 2": {"from_its_crystal_eV": -0.51, "film's_bonds_changed": {"broken": {"Si–O": 1}}, "neighbours_Å": "O 2.12, O 2.37, O 2.38, O 2.57, O 2.72, O 3.01", "cell's_moment_μB": 0, "highest_filled_level": {"over_the_film's_valence_edge_eV": 1.67, "share_on_the_guest": 0.01}, "atoms_within_3.6_Å_of_the_guest_xyz": "O 0.17 1.95 -0.83; O -0.31 -0.27 2.33; O 1.80 0.83 1.33; O 0.64 -1.47 -2.00; O 2.21 -1.49 0.53; O -0.78 -2.87 -0.49; Si 3.01 -0.07 0.77; Si 1.17 0.58 2.96; Si -0.78 3.19 -0.64; O -2.18 2.60 0.01; Si 0.40 -3.04 -1.60"}}}, "+1": {"mean_from_its_crystal_eV": {"r²SCAN": -0.33, "r²SCAN+rVV10": -0.51, "PBEsol": -0.31}, "mean_from_the_free_atom_eV": {"r²SCAN": -2.43, "r²SCAN+rVV10": -2.75, "PBEsol": -2.42, "HSE06": -1.9, "DD-PBE0": -1.94}, "r²SCAN_lowest_sites": {"cell 1": {"from_its_crystal_eV": -0.23, "charge_correction_in_that_eV": 0.45, "film's_bonds_changed": "none", "neighbours_Å": "O 2.29, O 2.39, O 2.40, O 2.40, O 2.87, O 2.97", "cell's_moment_μB": 1.0, "guest's_Hirshfeld_moment_μB": 0.2, "atoms_within_3.6_Å_of_the_guest_xyz": "O -1.35 1.54 1.03; O 2.38 -0.16 0.04; O 0.16 -2.36 0.39; O -0.30 -1.49 -1.86; O -2.76 0.39 -0.68; O -0.64 0.83 -2.78; Si -2.45 1.92 -0.13; Si -0.03 -2.94 -1.16; Si -0.38 2.47 2.10; O -1.62 2.70 -1.30; Si -0.42 -0.70 -3.32; Si 3.08 0.29 1.49; O -0.69 -1.91 2.89; Si 0.11 -2.96 1.94; O 2.43 -0.74 -2.51"}, "cell 2": {"from_its_crystal_eV": -0.43, "charge_correction_in_that_eV": 0.47, "film's_bonds_changed": "none", "neighbours_Å": "O 2.38, O 2.52, O 2.61, O 2.63", "cell's_moment_μB": 1.0, "guest's_Hirshfeld_moment_μB": 0.25, "atoms_within_3.6_Å_of_the_guest_xyz": "O -2.07 0.46 -1.08; O 2.02 0.06 1.50; O 0.33 2.55 -0.42; O 0.09 -1.49 2.17; Si -2.55 1.65 0.16; Si -0.82 3.06 0.69; Si 1.51 -0.89 2.77; O 2.72 1.95 -0.26; O 1.74 -2.77 -0.98; Si 3.10 1.30 1.18"}}}, "+2": {"mean_from_its_crystal_eV": {"r²SCAN": -0.53, "r²SCAN+rVV10": -0.74, "PBEsol": -0.47}, "mean_from_the_free_atom_eV": {"r²SCAN": -2.64, "r²SCAN+rVV10": -2.97, "PBEsol": -2.58, "HSE06": -2.29, "DD-PBE0": -2.57}, "r²SCAN_lowest_sites": {"cell 1": {"from_its_crystal_eV": -0.48, "charge_correction_in_that_eV": 1.61, "film's_bonds_changed": "none", "neighbours_Å": "O 2.31, O 2.33, O 2.37, O 2.42, O 2.54, O 2.68", "cell's_moment_μB": 0, "atoms_within_3.6_Å_of_the_guest_xyz": "O -1.07 0.90 -1.84; O 0.11 -2.32 -0.24; O 1.25 0.12 2.01; O -1.42 -1.27 1.49; O 2.50 -0.42 -0.19; O -2.10 1.62 0.34; Si -1.05 -2.73 0.86; Si 2.77 0.11 1.35; Si -2.20 1.97 -1.25; O 0.18 -0.82 -3.34; Si -0.50 0.63 -3.40"}, "cell 2": {"from_its_crystal_eV": -0.58, "charge_correction_in_that_eV": 1.54, "film's_bonds_changed": "none", "neighbours_Å": "O 2.50, O 2.51, O 2.57, O 2.60, O 2.67, O 2.69, O 2.77", "cell's_moment_μB": 0, "lowest_empty_level": {"over_the_film's_valence_edge_eV": 2.8, "share_on_the_guest": 0.53}, "atoms_within_3.6_Å_of_the_guest_xyz": "O -0.14 -2.32 -0.92; O -2.09 -0.78 -1.15; O 2.12 -1.26 -0.72; O -1.54 1.68 1.25; O 0.35 0.47 -2.60; O 0.73 -1.53 2.09; O 0.55 2.70 0.20; Si -1.30 -1.95 -2.05; O 2.47 1.00 1.74; Si 1.45 -2.75 -0.87; Si -0.40 2.88 1.51; Si 0.45 2.11 -2.84"}}}}, "doubts": ["Some of these results are doubtful; see the notes after them."], "notes_on_the_results": {"doubts": ["No lower charge than the stablest was tried.", "At charge +1 in cell 1, in r²SCAN, r²SCAN+rVV10, PBEsol and HSE06, an electron lies in the film, away from the guest.", "At charge +1 in cell 1, in DD-PBE0, much of the spin lies in the film, away from the guest."]}, "run_times": ["the guest's starting places, by geometry alone, 2 runs: 10 s each on 4 vCPUs (AMD EPYC 9755).", "relaxations with a learned potential, and not DFT, 12 runs (111 atoms): 3 to 21 s each on one shared H100.", "relaxations at each charge, in r²SCAN at the searches' cutoff, in our DFT code, 2 runs (111 atoms): 57 to 72 s each on one H100.", "single points in r²SCAN, then r²SCAN+rVV10, then PBEsol, with the search for lower states, in our DFT code, 8 runs (110 to 111 atoms): 52 to 275 s each on 8 vCPUs (AMD EPYC, AMD EPYC 9755).", "single points in HSE06, then DD-PBE0, with the search for lower states, in our DFT code, 2 runs (110 atoms): 16 to 18 s each on one H200.", "single points in HSE06, then DD-PBE0, with the search for lower states, in our DFT code, 6 runs (111 atoms): 14 to 42 s each on one H100.", "relaxations of the film with the guest taken out, in r²SCAN at the searches' cutoff, in our DFT code, 2 runs (110 atoms): 253 to 260 s each on 4 vCPUs (AMD EPYC 9755).", "the free atom in r²SCAN, in our DFT code (1 atoms): 54 s on 8 vCPUs (AMD EPYC).", "the free atom in r²SCAN+rVV10, in our DFT code (1 atoms): 56 s on 8 vCPUs (AMD EPYC).", "the free atom in PBEsol, in our DFT code (1 atoms): 7 s on 8 vCPUs (AMD EPYC).", "the free atom in HSE06, in our DFT code (1 atoms): 33 s on 8 vCPUs (AMD EPYC).", "the free atom in DD-PBE0, in our DFT code (1 atoms): 63 s on 8 vCPUs (AMD EPYC 9755).", "the guest's own crystal, relaxed in r²SCAN, in our DFT code (1 atoms): 35 s on 8 vCPUs (AMD EPYC).", "the guest's own crystal, relaxed in r²SCAN+rVV10, in our DFT code (1 atoms): 47 s on 8 vCPUs (AMD EPYC).", "the guest's own crystal, relaxed in PBEsol, in our DFT code (1 atoms): 14 s on 8 vCPUs (AMD EPYC)."]}